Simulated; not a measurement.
{"formula": "Sb2S3", "space_group": "R-3m", "property": "orbital make-up of the electronic states", "method": {"name": "r²SCAN+rVV10, with Löwdin's projections of the states", "program": "our DFT code", "known_error": "In our tests on 61 crystals, our DFT code and VASP agreed within 0.05 eV on a centre and 1 point on a share nine times in ten, but another choice of orbitals often changes a share by 10 to 60% of itself, and typically moves a centre by 0.1 eV, or by 0.3 for an early metal's d and 0.7 for a metal's p."}, "notes": ["Our DFT code projects the states on free atoms' orbitals, made orthogonal by Löwdin's method, and our own script averages over energy, so counts and shares are approximate.", "A shell's centre is the mean energy of the middle 80% of its filled states, over all its element's atoms, and its marks are the means around their 10% and 90% points. Its count includes its share of the bonds, so a formally empty shell has one too.", "Energies are from the valence-band top, and states are counted down to −17 eV. A shell may have gaps between its marks, so its centre is a mean and needn't be a level. Weight in a distant band can pull a mark far out, and the centre too.", "The shares of the highest filled and the lowest empty state are means over any states that are degenerate with them. Those within 0.3 eV can differ, since a flatter band nearby can outweigh that state.", "The rest of the states lies in shells that aren't named, such as most elements' outer s, or in no orbital, as between the atoms.", "These states are calculated without spin–orbit coupling, which would split Sb 5p.", "The remaining notes are on the crystal's structure and ground state.", "Without spin–orbit coupling, a narrow gap in r²SCAN+rVV10 of a compound of Sb, Te, Hg or Tl can be too wide as well as too narrow."], "caution": "The crystal's structure or ground state is in some doubt; see the notes after the results.", "structure": {"cell": {"a": 3.891, "c": 27.869}, "sites": [["Sb", "6c", 0, 0, 0.3983], ["S", "3a", 0, 0, 0], ["S", "6c", 0, 0, 0.2172]], "relaxed_in": "r²SCAN+rVV10", "starting_structure": "a calculated one from the Alexandria database"}, "values": {"filled_shells": {"Sb 5s": {"electrons_per_atom": 1.9, "centre_eV": -8.43, "lower_mark_eV": -13.3, "upper_mark_eV": -0.9}, "Sb 5p": {"electrons_per_atom": 2.3, "centre_eV": null, "lower_mark_eV": null, "upper_mark_eV": -2.4}, "S 3p": {"electrons_per_atom": 4.6, "centre_eV": -3.23, "lower_mark_eV": -6.6, "upper_mark_eV": -0.9}}, "shares_within_0.3_eV_of_the_valence_band_top_percent": {"S 3p": 71, "Sb 5s": 21, "Sb 5p": 4, "the rest": 4}, "shares_within_0.3_eV_of_the_conduction_band_bottom_percent": {"Sb 5p": 65, "S 3p": 10, "Sb 5s": 2, "the rest": 23}, "shares_of_the_highest_filled_state_percent": {"S 3p": 67, "Sb 5s": 21, "Sb 5p": 5, "the rest": 6}, "shares_of_the_lowest_empty_state_percent": {"Sb 5p": 70, "Sb 5s": 1, "S 3p": 1, "the rest": 28}}, "ground_state": {"method": "r²SCAN+rVV10", "program": "our DFT code", "energy_above_hull_meV_per_atom": 76, "magnetic_order": "none"}, "notes_on_the_results": {"notes": ["Part of Sb 5p lies far down, among the s bands, which pull its lower mark down to −13.0 eV, and can pull its centre too, which comes out at −5.14 eV, so neither is given as a value.", "The remaining notes are on the crystal's structure and ground state.", "The crystal lies 76 meV per atom above another structure of this formula, one from the Materials Project in space group Pnma, whose strongest bonds, judged by their lengths, form chains."]}, "run_times": {"this_property": ["Our DFT code, r²SCAN+rVV10 single point with density of states (5 atoms, 9×9×9 k-mesh, 17×17×17 k-mesh for the density of states): 14 s on 16 vCPUs (AMD EPYC)."]}}